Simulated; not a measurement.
{"formula": "BaNiO2", "space_group": "Cmcm", "property": "point defect", "of": {"defect": "K on Ba's site"}, "method": {"name": "r²SCAN supercell at one k-point, searched from several starting structures in PBEsol, relaxed in VASP, given its energies by single points in our DFT code, corrected for its size, and set against HSE06's band edges", "program": "VASP 6.6.1 for the supercells' structures, with our DFT code for their energies, our DFT code for the band edges and the permittivity, and pydefect 0.10.1 for the correction", "known_error": "Twenty-four acceptors' levels were 0.26 eV from measured ones on average, and mostly too deep; formation energies were 0.5 eV off for Schottky and Frenkel pairs, nearly all in halides, and a like calculation of neutral oxygen vacancies was 0.8 eV off. All those tests but the oxygen vacancies' had VASP's energies for the supercells, and not our DFT code's. The cells weren't relaxed again in our DFT code, which would usually change the energies only slightly."}, "notes": ["Charges from +1 to −1 were calculated, in a supercell of 48 atoms whose images lie 9.5 Å apart. There, at one mean-value k-point, away from Γ, VASP relaxed six defect structures with PBEsol, and then, with r²SCAN, the best at each charge that the defect held. A relaxation stops, often at its first step in the second functional, once it is predicted to gain under 4 meV more in the first or 8 meV in the second, and that gain is counted. One that runs out of steps may have up to 50 meV left. The size correction (after Kumagai and Oba) uses a static permittivity of 11 to 74 by axis.", "Only the nearest neighbours are listed, so longer bonds may be left out. The host's Ni may turn high-spin beside a defect, which wasn't sought, so lower states may have been missed. In such a compound of Ni, HSE06's gap may be too wide as well as too narrow, and the levels' depths err with it. The edges' error also passes into the formation energies of charged states, and of those with a shallow or localised carrier."], "caution": "Some of these results are doubtful; see the notes after them.", "structure": {"cell": {"a": 5.707, "b": 9.254, "c": 4.75}, "sites": [["Ba", "4c", 0, 0.3449, 0.25], ["Ni", "4a", 0, 0, 0], ["O", "8g", 0.2192, 0.0795, 0.25]], "relaxed_in": "r²SCAN", "starting_structure": "a calculated one from the Materials Project"}, "values": {"host_band_gap_eV": 2.68, "stable_charges": [0, -1], "further_charges_may_be_stable": true, "transition_levels": [{"charges": "0/-1", "above_valence_band_eV": null, "below_conduction_band_eV": null}], "formation_energy_with_fermi_level_at_valence_band_top_eV": {"0": null, "-1": 0.89}, "formation_energy_with_fermi_level_in_mid_gap_eV": -0.45, "growth_for_these_energies": {"favours_the_defect": "most", "chemical_potentials_from_elements_at_0_K_eV": {"K": -1.63, "Ba": -4.38}, "in_equilibrium_with": ["solid NiO from the Materials Project", "solid BaNiO₃ from the Materials Project", "solid K₄Ni₃O₆ from the Materials Project"]}}, "ground_state": {"method": "r²SCAN", "program": "our DFT code", "energy_above_hull_meV_per_atom": 0, "magnetic_order": "none"}, "notes_on_the_results": {"notes": ["Aligned by the mean electrostatic potential, HSE06's valence-band top lies 1.36 eV below r²SCAN's, and its conduction-band bottom 0.50 eV above r²SCAN's, whose gap is 0.82 eV with the supercell's settings. Unless it is said below, a deep level stays put while those edges move, so its depth changes by that edge's shift.", "The formation energies and levels are from single points in our DFT code with r²SCAN, at the same k-point, on the structures that VASP relaxed: the perfect cell's and the defect's at a charge of −1. The elements' energies are our DFT code's too, as the chemical potentials are. The structures, the spins, the orbitals that decide which states count and the band masses are VASP's. So are r²SCAN's own gap and band edges above.", "The level (0/−1) isn't settled: at a charge of 0, not every starting structure settled in the search for a distortion that traps its hole. It isn't known whether the defect can turn positive.", "At a charge of −1, it has 8 O at 2.75 to 3.02 Å, where Ba had 8 O at 2.70 to 2.95 Å.", "These further numbers aren't settled. With a calculated band mass of 1.3 free-electron masses, a hydrogen-like model would bind the hole at a charge of 0 by roughly 0.035 eV.", "These numbers aren't settled, and are only for information. With the Fermi level at the valence-band top, the formation energy came out at 0.85 eV or less at a charge of 0. A bound isn't a run's energy, but that of the next charge with a weakly bound carrier added.", "O₂ is taken as no richer than at 1000 K and 1 bar, and all else is at 0 K. With the Fermi level less than 1.79 eV below the conduction-band bottom its energy is below zero, so it would form until it had pushed the Fermi level back.", "The remaining notes are on the crystal's structure and ground state.", "At its size, the gap in r²SCAN is typically 20 to 40% too narrow, by our tests, and can be under half the real one."]}, "run_times": {"this_property": ["Our DFT code, r²SCAN single point, 3 runs: from 6 s (8 atoms, 72 k-points) to 35 s (48 atoms, 1 k-point, charged cell) on 4 vCPUs, summing to 52 s.", "Our DFT code, HSE06 single point with band energies (8 atoms, 126 k-points, bands at 5 k-points): 72 s on 16 vCPUs (AMD EPYC).", "Our DFT code, r²SCAN single point with band energies (8 atoms, 180 k-points, bands at 4 k-points): 7 s on 4 vCPUs (AMD EPYC).", "Our DFT code, r²SCAN DFPT Γ-point phonons, permittivity and Born charges with their ground state (8 atoms, 216 k-points, further k-points of its own for the field's response): 41 s on 16 vCPUs (AMD EPYC).", "Our DFT code, r²SCAN DFPT Γ-point phonons with their ground state (8 atoms, 756 k-points): 35 s on 16 vCPUs (AMD EPYC).", "pydefect, finite-size charge corrections, 5 runs: 2 to 3 s each on 4 vCPUs (AMD EPYC), summing to 12 s.", "Its runs, timed or not, include those on the perfect crystal, and any on an element, but not those behind its hull of competing phases."]}}